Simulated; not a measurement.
{"formula": "Zr6IrZn5", "space_group": "Cmmm", "property": "optical response and colour of a metal", "method": {"name": "r²SCAN", "program": "dft", "known_error": "In our tests on 21 metals, its reflectance near 633 nm missed the measured one by 4 percentage points in the median, but by 19 to 28 in copper, TiN and AuAl₂, and in an earlier test by 38 in VN."}, "notes": ["The spectrum is that of independent particles, without local fields or spin–orbit coupling. The free electrons' damping isn't calculated, but taken as 0.1 eV. The transitions between bands are smeared by 0.1 eV, and their lifetimes, which would smooth peaks and dips, are left out.", "A reflectance is a flat surface's at normal incidence, and the colour is that of its mirror reflection in daylight. They and ε are means over polarisations. The film is free-standing and has that mean ε, and the sunlight is AM1.5G. The sphere is far smaller than the wavelength, and a value for a range is a mean over photon energy.", "The lowest plasmon is taken as the first energy at which ε₁ rises through zero with an ε₂ under 2, or under 5 if that zero is sharp. The strongest peak of energy loss can lie far higher. Over 8 eV ε₁ often grazes zero, so the plasmon can be many eV wide, and another zero could have counted. Its energy hasn't been tested against measurement."], "structure": {"cell": {"a": 4.68, "b": 14.109, "c": 6.625}, "sites": [["Zr", "4k", 0, 0, 0.249], ["Zr", "8n", 0, 0.335, 0.2488], ["Ir", "2b", 0.5, 0, 0], ["Zn", "2c", 0.5, 0, 0.5], ["Zn", "4i", 0, 0.1691, 0], ["Zn", "4j", 0, 0.1699, 0.5]], "relaxed_in": "r²SCAN", "starting_structure": "a calculated one from the Alexandria database"}, "values": {"unscreened_plasma_energy_of_free_electrons_eV": 2.38, "least_unscreened_plasma_energy_over_polarisations_eV": 2.12, "polarisation_of_plasmon_and_onset": "along a", "lowest_plasmon_eV": 15.23, "interband_onset_eV": null, "reflectance_percent": {"450 nm": 52, "550 nm": 57, "633 nm": 56, "650 nm": 56}, "permittivity_at_633_nm": {"ε1": 2.6, "ε2": 25}, "interband_ε2": {"0.5 eV": 45, "0.75 eV": 53, "1 eV": 41, "1.25 eV": 31, "1.5 eV": 28, "2 eV": 25, "3 eV": 13, "5 eV": 9.1}, "colour_CIELAB": {"L*": 80, "a*": -2, "b*": 4, "C*": 5}, "sunlight_absorbed_by_an_opaque_piece_percent": 43, "daylight_through_a_10_nm_film_percent": 19, "width_of_hyperbolic_range_eV": 0.0, "absorption_of_a_small_sphere_in_water_um2_per_um3": {"400 to 700 nm": 14, "700 to 1350 nm": 4.4}, "mean_interband_ε2_from_800_to_2500_nm": 40}, "ground_state": {"method": "r²SCAN", "program": "dft", "energy_above_hull_meV_per_atom": 38, "magnetic_order": "none"}, "notes_on_the_results": {"notes": ["The free electrons' plasma energy is 2.38 eV (2.6 along a, 2.1 along b and 2.4 along c). The plasmon is given for light polarised along a, where the crystal conducts best. That polarisation's ε₁ first rises through zero at 0.37 eV, but with an ε₂ of 64 that is too damped to count as a plasmon. The lowest zero that is sharp, or has little loss, is the plasmon at 15.23 eV.", "For light polarised along a, the ε₂ of the transitions between bands is already over 1 at 0.3 eV, the lowest energy that is looked at, so no onset is given. A clear window, in which it stays under 1 just above the plasmon, is looked for only where the plasmon lies under 5 eV.", "At 633 nm, depending on the polarisation, it reflects 54% along a, 57% along b and 55% along c, a contrast of 3 points.", "The absorption of a small sphere of it in water has no strong, clear peak between 0.5 and 5 eV, but rises to 54 μm² per μm³ by 5 eV. The sphere's plasmon needs ε₁ near −3.5 and a small ε₂.", "From 0.94 eV to 1.13 eV, ε₁ is negative for one polarisation and positive for another, and that is the widest of several such stretches. But to count as hyperbolic it has to be larger in size than ε₂ in both, and no such range is 0.05 eV wide. Within that stretch it comes nearest at 1.04 eV, where ε is −1.9 + 38i along a, 3.4 + 39i along b and 12 + 41i along c."]}, "run_times": {"this_property": ["r²SCAN single point with independent-particle optics (12 atoms, 270 k-points, 135-point k-mesh for the optics, 176 bands, k·p interpolation between the k-points): 1.9 min on 4 vCPUs (AMD EPYC)."]}}